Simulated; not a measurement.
{"formula": "Y3RhPt2ZnIn2", "space_group": "Amm2", "property": "electric field gradients and quadrupole couplings", "method": {"name": "r²SCAN", "program": "dft", "known_error": "These runs use's own PAW data, which differ from the ground state's."}, "notes": ["The gradients are for atoms at rest. Vzz is the tensor's principal value of largest size. A coupling is the size of eQVzz/h, for the isotope's tabulated quadrupole moment Q (Stone, IAEA, INDC(NDS)-0833, 2021). A site's number counts its element's sites in the structure's order.", "Spin–orbit coupling is left out, which can move the gradients at and beside Pt and In. In our tests it moved some heavy elements' by next to nothing, and Bi's in Bi₂Se₃ by over half.", "At Y1, Y2, Rh, Zn and In, a coarser mesh of k-points may change the gradient by up to a quarter, or by 0.04 × 10²¹ V/m² where it is small.", "We haven't compared a gradient at Pt with measurement, so the known error doesn't cover it."], "values": {"sites": {"Y1": {"Vzz_1e21_V_per_m2": 4.42, "asymmetry": 0.79}, "Y2": {"Vzz_1e21_V_per_m2": 1.39, "asymmetry": 0.27}, "Rh": {"Vzz_1e21_V_per_m2": -5.41, "asymmetry": 0.36}, "Pt": {"Vzz_1e21_V_per_m2": 32.6, "asymmetry": 0.2, "Vzz_axis": "along a"}, "Zn": {"Vzz_1e21_V_per_m2": 2.22, "asymmetry": 0.28, "isotope": "67Zn", "quadrupole_coupling_size_MHz": 6.56, "highest_NQR_line_MHz": 1.94}, "In": {"Vzz_1e21_V_per_m2": -2.68, "asymmetry": 0.57, "isotope": "115In", "quadrupole_coupling_size_MHz": 50.0, "highest_NQR_line_MHz": 8.11}}}, "structure": {"cell": {"a": 3.829, "b": 12.943, "c": 7.55}, "sites": [["Y", "2a", 0, 0, 0], ["Y", "4d", 0, 0.198, 0.3696], ["Rh", "2a", 0, 0, 0.5499], ["Pt", "4e", 0.5, 0.1675, 0.0756], ["Zn", "2b", 0.5, 0, 0.3173], ["In", "4e", 0.5, 0.122, 0.7034]], "relaxed_in": "r²SCAN", "starting_structure": "a calculated one from the Open Quantum Materials Database"}, "ground_state": {"method": "r²SCAN", "program": "dft", "energy_above_hull_meV_per_atom": 12, "magnetic_order": "none"}, "notes_on_the_results": {"notes": ["By Löwdin's projections in the DFT code, Pt's d orbitals hold 9.08 electrons, and dxy + dx²−y² − (dxz + dyz)/2 − dz² is 0.00, with z along the axis of Vzz. These counts move charge from anions to cations, so they compare only between sites with like neighbours, and to about 0.03 electron. A positive imbalance makes Vzz more positive, but uneven p orbitals, which aren't counted, often outweigh it.", "The gradient at Pt is what is left of large parts that cancel."]}, "run_times": {"this_property": ["r²SCAN single point with electric field gradients (9 atoms, 2,112 k-points): 3.0 min on 4 vCPUs (Intel Xeon).", "r²SCAN single point with electric field gradients on a coarser k-mesh as a check (9 atoms, 1,092 k-points): 1.8 min on 4 vCPUs (Intel Xeon).", "r²SCAN single point (9 atoms, 480 k-points): 52 s on 4 vCPUs (AMD EPYC).", "Together these used 23 vCPU-minutes."]}}